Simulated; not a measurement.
{"formula": "BaScV2O8", "space_group": "P-3m1", "property": "band gap", "method": {"name": "HSE06, without phonons or spin–orbit coupling", "program": "dft", "known_error": "In our tests HSE06 and r²SCAN disagreed on which magnets are half-metals, as on Co₂MnSi and Co₂FeSi, and we have no test of one spin's gap against measurement."}, "notes": ["HSE06 exaggerates a metal's splitting of the spins, and can make a half-metal of one that really has no such gap, or no moments.", "The calculation keeps the crystal's symmetry, so it could miss a gap that needs orbitals or charges to order, or atoms to pair.", "The remaining notes are on the crystal's structure and ground state.", "r²SCAN can give a metal moments that are too large, or that the real one lacks, and can choose the wrong order."], "caution": "The crystal's structure or ground state is in some doubt; see the notes after the results.", "structure": {"cell": {"a": 5.589, "c": 7.33}, "sites": [["Ba", "1a", 0, 0, 0], ["Sc", "1b", 0, 0, 0.5], ["V", "2d", "1/3", "2/3", 0.2447], ["O", "2d", "1/3", "2/3", 0.0183], ["O", "6i", 0.1647, 0.8353, 0.3183]], "relaxed_in": "r²SCAN", "starting_structure": "a calculated one from the Alexandria database"}, "values": {"band_gap_eV": 0.0, "gap_of_one_spin_eV": 5.28, "sizes_of_the_largest_moments_within_atomic_spheres_μB": {"O": 0.17}}, "ground_state": {"method": "r²SCAN", "program": "dft", "energy_above_hull_meV_per_atom": 123, "band_gap_eV": 0.0, "magnetic_order": "ferromagnetic", "kind_of_order_is_decided_in_this_method": false}, "notes_on_the_results": {"notes": ["It is a half-metal in HSE06: the majority spin has a gap of 5.28 eV, with the Fermi level about 0.5 eV above the gap's lower edge.", "In r²SCAN it is a half-metal too.", "The remaining notes are on the crystal's structure and ground state.", "The magnetic order is undecided, since a rougher run with opposed spins, which are slight within the atomic spheres, ended near or below parallel spins and wasn't followed up.", "The ground state's Fermi level lies about 0.4 eV below a gap of about 3.4 eV, with 1 hole between them for every 12 atoms. The crystal's carriers and moments are those of holes in its anions' p bands. A functional without exact exchange spreads such holes too far, and so can a hybrid on the same symmetric structure. A real crystal would probably trap them, on single anions or in bonds between two, and not be a magnetic metal."]}, "run_times": {"this_property": ["HSE06 single point with band energies (12 atoms, 100 k-points, bands at 6 k-points, spin-polarised): 2.0 min on 16 vCPUs (Intel Xeon).", "PBEsol+U single point (12 atoms, 18 k-points, spin-polarised): 4 s on 4 vCPUs (AMD EPYC).", "HSE06 single point (12 atoms, 100 k-points, spin-polarised): 31 s on 16 vCPUs (AMD EPYC).", "Together these used 41 vCPU-minutes."]}}